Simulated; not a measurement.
{"material": "amorphous Sn₇₆Mg₁₈Ga₆ oxide", "family": "amorphous oxide semiconductors", "design": {"base": "Sn", "second": "Mg", "second_percent": 18, "third": "Ga", "third_percent": 6, "fourth": null, "fourth_percent": 0}, "nominal_atomic_percent": {"Ga": 2.15, "Mg": 6.45, "O": 64.16, "Sn": 27.24}, "method": "One cell of this glass, which learned potentials quenched from the melt and DFT then relaxed. One cell's values scatter about the glass's. Springs kept the hot anions from pairing. So fast a quench leaves more disorder than a real glass has, and the composition may really crystallise or unmix. VASP then calculated the cells in r²SCAN+rVV10 at one k-point, without spin. A cell counts as relaxed if no force is over 0.15 eV/Å. A learned potential proposes how the ions follow a strain or a field, and directions in which it slides are pinned. That can leave one cell's modulus a fifth too high. The moduli are Voigt's averages, an upper bound. Neighbours are counted within 1.32 times the cation's usual distance to its three nearest anions, and their means are over the cations. The mean bond length averages each kind of bond's median. The formation energy is from the elements' crystals and molecules, whose runs had their own cutoff and k-meshes, with no correction. The electrons' responses are plain r²SCAN's. ε∞ is from our DFT code, by perturbation theory on a 3×3×3 mesh, with the cells as VASP had relaxed them. The ions' part of κ is VASP's, with Born charges from a finite field at one k-point. The spectrum is VASP's, of independent electrons on a 3×3×3 mesh, with the empty bands raised by HSE06's shift. Tauc's line is fitted where α is 30,000 to 200,000 per cm, and no gap is given where it ends well below the cells' lowest transitions. The index is at 633 nm, from our DFT code's ε∞, with that spectrum's dispersion.", "check_against_measurements": {"summary": "Against measurements on dense films and bulk glasses of oxides and oxynitrides, this method's mean error, and its root-mean-square error in a change, were: density 1% low and 5% (45 cases); Young's modulus 18% low and 21% (29 cases); index 1% high and 3% (34 cases); dielectric constant κ 3% low and 37% (76 cases); Tauc gap 13% low and 23% (31 cases, and 1 with no value). Over amorphous materials of all sorts, they were 1% high and 2% for 50 bond lengths, and 1% high and 13% for 53 coordination numbers. No formation energy or thermal conductivity was compared. Those cases had ε∞ from VASP's finite field at one k-point, so the index and κ with our DFT code's ε∞ haven't been compared with measurements.", "properties": {"density": {"bar": "met", "least_change_taken_as_resolved": "12%"}, "Young's modulus": {"bar": "missed, with an error in a change of 21% (23% among films), against a bar of 11% and 64% for predicting no change", "least_change_taken_as_resolved": "26%"}, "refractive index": {"bar": "missed, with an error in a change of 4.1% among films, against a bar of 3.5% and 19% for predicting no change", "least_change_taken_as_resolved": "7%"}, "dielectric constant κ": {"bar": "missed, with an error in a change of 37% (45% among films), against a bar of 15% and 90% for predicting no change", "least_change_taken_as_resolved": "57%"}, "mean bond length": {"bar": "missed, with an error in a change of 2.7% among films, against a bar of 2% and 22% for predicting no change", "least_change_taken_as_resolved": "4%"}, "mean coordination number": {"bar": "missed, with an error in a change of 13% (15% among films), against a bar of 10% and 69% for predicting no change", "least_change_taken_as_resolved": "17%"}}}, "atoms_in_the_cell": {"Ga": 2, "Mg": 6, "O": 63, "Sn": 27}, "density_g_per_cm3": 6.044, "youngs_modulus_gpa": 123.956, "mean_coordination": 5.657, "mean_bond_length_angstrom": 2.051, "formation_energy_ev_per_atom": -1.91, "static_dielectric_constant": 12.946, "refractive_index": 2.05, "bulk_modulus_gpa": 118.441, "shear_modulus_gpa": 46.756, "electronic_dielectric_constant": 4.023, "hse06_gap_between_levels_at_gamma_ev": 2.614, "failures": [], "structure_from_the_learned_potential": {"cubic_cell_side_angstrom": 10.747, "positions_angstrom": {"Ga": [[8.737, 4.667, 0.633], [9.958, 2.906, 2.606]], "Mg": [[5.7, 6.992, 4.063], [7.026, 7.724, 8.746], [0.37, 6.441, 6.224], [7.385, 1.856, 4.841], [3.757, 1.682, 5.521], [4.252, 1.306, 9.914]], "O": [[9.552, 6.882, 4.562], [9.05, 6.51, 0.231], [4.729, 4.802, 7.713], [7.364, 3.57, 7.135], [6.743, 5.081, 0.542], [3.391, 9.036, 10.178], [7.743, 0.787, 6.476], [9.077, 4.64, 2.52], [3.076, 2.289, 3.76], [6.059, 8.646, 2.304], [10.337, 2.957, 7.479], [4.551, 10.61, 5.585], [0.618, 3.614, 3.622], [1.939, 6.267, 3.245], [6.812, 3.79, 4.062], [4.085, 5.923, 10.246], [5.319, 2.595, 1.69], [2.844, 2.45, 7.024], [1.235, 8.159, 5.467], [7.223, 5.804, 8.592], [0.313, 1.35, 2.159], [4.18, 10.498, 2.48], [6.708, 5.983, 5.455], [4.49, 7.896, 7.927], [9.484, 9.14, 6.119], [1.55, 9.999, 1.471], [5.647, 2.817, 9.423], [9.391, 4.712, 5.852], [6.84, 8.657, 4.76], [2.501, 0.491, 8.897], [0.989, 1.332, 5.73], [5.596, 0.149, 0.228], [5.082, 0.562, 8.264], [10.492, 9.24, 0.012], [8.039, 2.684, 1.26], [10.375, 3.45, 0.732], [0.302, 1.347, 9.997], [1.526, 6.653, 10.564], [6.237, 7.985, 10.567], [8.587, 0.299, 0.938], [9.188, 2.347, 4.252], [8.662, 3.752, 9.683], [6.763, 0.571, 3.452], [2.149, 6.216, 7.594], [4.29, 8.18, 4.564], [2.346, 4.202, 1.553], [5.573, 2.333, 5.969], [2.813, 1.543, 0.656], [3.384, 7.948, 1.905], [10.192, 6.134, 8.098], [1.237, 8.498, 8.753], [8.848, 8.504, 8.881], [1.331, 4.579, 5.768], [8.864, 8.572, 2.252], [1.896, 3.461, 9.096], [10.726, 10.714, 7.617], [6.87, 9.19, 7.528], [3.851, 4.585, 5.314], [7.036, 6.235, 2.802], [8.073, 0.952, 9.015], [2.035, 10.163, 4.084], [4.378, 5.394, 2.731], [10.068, 10.093, 3.843]], "Sn": [[8.685, 10.148, 7.687], [8.737, 8.649, 4.325], [10.639, 3.076, 5.453], [10.392, 7.473, 9.648], [5.003, 9.64, 7.252], [8.323, 5.344, 4.25], [6.575, 1.811, 7.809], [1.531, 10.032, 10.134], [2.47, 8.156, 3.844], [5.723, 4.823, 9.495], [1.153, 1.683, 7.958], [2.396, 0.804, 2.55], [5.766, 4.333, 5.979], [2.498, 4.304, 3.781], [5.436, 9.843, 3.938], [8.894, 4.636, 7.89], [10.206, 10.177, 1.814], [2.913, 7.303, 9.049], [4.759, 9.155, 0.868], [6.699, 1.157, 1.543], [0.504, 10.104, 5.591], [9.142, 1.884, 10.423], [1.492, 2.965, 0.211], [2.875, 6.11, 1.285], [5.988, 4.322, 2.272], [2.765, 4.405, 7.238], [7.511, 7.491, 1.257]]}}, "structure_relaxed_by_dft": {"cubic_cell_side_angstrom": 10.732, "positions_angstrom": {"Ga": [[8.733, 4.667, 0.631], [9.944, 2.91, 2.6]], "Mg": [[5.684, 6.981, 4.082], [7.017, 7.71, 8.733], [0.394, 6.437, 6.242], [7.372, 1.853, 4.836], [3.757, 1.672, 5.513], [4.254, 1.308, 9.891]], "O": [[9.535, 6.887, 4.542], [9.047, 6.508, 0.242], [4.721, 4.774, 7.711], [7.351, 3.564, 7.125], [6.726, 5.074, 0.547], [3.384, 9.028, 10.154], [7.75, 0.786, 6.465], [9.067, 4.648, 2.522], [3.079, 2.284, 3.755], [6.063, 8.655, 2.292], [10.303, 2.948, 7.478], [4.538, 10.589, 5.574], [0.635, 3.605, 3.616], [1.924, 6.26, 3.229], [6.805, 3.782, 4.059], [4.074, 5.907, 10.239], [5.303, 2.581, 1.693], [2.829, 2.436, 7.005], [1.24, 8.151, 5.468], [7.22, 5.792, 8.586], [0.31, 1.35, 2.139], [4.175, 10.484, 2.464], [6.698, 5.976, 5.46], [4.482, 7.877, 7.912], [9.466, 9.135, 6.11], [1.551, 9.976, 1.465], [5.653, 2.806, 9.425], [9.371, 4.714, 5.844], [6.817, 8.641, 4.758], [2.502, 0.492, 8.872], [0.955, 1.327, 5.716], [5.595, 0.148, 0.214], [5.073, 0.56, 8.246], [10.472, 9.234, 0.001], [8.029, 2.684, 1.276], [10.367, 3.464, 0.723], [0.302, 1.353, 9.978], [1.509, 6.647, 10.557], [6.22, 7.959, 10.547], [8.576, 0.298, 0.941], [9.176, 2.345, 4.248], [8.642, 3.741, 9.667], [6.763, 0.567, 3.451], [2.155, 6.211, 7.581], [4.272, 8.168, 4.555], [2.344, 4.191, 1.536], [5.566, 2.322, 5.959], [2.818, 1.54, 0.645], [3.39, 7.93, 1.892], [10.188, 6.112, 8.101], [1.238, 8.485, 8.73], [8.836, 8.486, 8.87], [1.318, 4.576, 5.779], [8.85, 8.562, 2.244], [1.889, 3.474, 9.079], [10.721, 10.688, 7.625], [6.86, 9.179, 7.52], [3.838, 4.578, 5.307], [7.014, 6.235, 2.805], [8.066, 0.951, 9.008], [2.035, 10.154, 4.082], [4.356, 5.366, 2.729], [10.065, 10.081, 3.832]], "Sn": [[8.676, 10.135, 7.687], [8.714, 8.65, 4.318], [10.621, 3.083, 5.447], [10.382, 7.46, 9.639], [4.997, 9.619, 7.238], [8.309, 5.348, 4.247], [6.572, 1.805, 7.799], [1.526, 10.021, 10.107], [2.457, 8.148, 3.828], [5.719, 4.812, 9.487], [1.141, 1.682, 7.943], [2.395, 0.805, 2.544], [5.754, 4.323, 5.97], [2.512, 4.299, 3.762], [5.424, 9.833, 3.926], [8.882, 4.625, 7.878], [10.195, 10.158, 1.806], [2.909, 7.294, 9.038], [4.756, 9.144, 0.856], [6.689, 1.15, 1.541], [0.499, 10.086, 5.584], [9.129, 1.884, 10.413], [1.491, 2.954, 0.203], [2.864, 6.1, 1.276], [5.979, 4.305, 2.274], [2.758, 4.393, 7.235], [7.497, 7.477, 1.256]]}}, "run_times": ["r²SCAN response to a field in our DFT code, 4 runs (98 to 100 atoms): 26 to 30 s each on one H100."]}